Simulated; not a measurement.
{"property": "hyperfine couplings of a paramagnetic defect, as ESR and ENDOR would see them", "host": "wurtzite GaN", "formula": "GaN", "defect": "a vacancy of Ga next to a vacancy of N", "symbol": "v_Ga–v_N", "charge": 3, "spin_S": "3/2", "method": "Every coupling is calculated by DFT, and not measured, in the plane-wave PAW program VASP 6.6.1 (a patched build), with the tensors as in Szász, Hornos, Marsman and Gali (Phys. Rev. B 88, 075202). Each is under its method's name: the screened hybrid HSE06; DD-PBE0, an unscreened hybrid with a share of 1/ε∞ = 0.184 of exact exchange (with ε∞ from r²SCAN in our DFT code); the meta-GGA r²SCAN; or the GGA PBEsol. With less exact exchange a trapped carrier tends to spread further. The cell has 156 sites, on r²SCAN's lattice from our DFT code, with the Γ point alone, a cutoff of 405 eV and the PAW files Ga_d_GW and N. The starting structure and the spin came from an earlier search over sites, shapes and spins, in r²SCAN and HSE06 in our DFT code. HSE06 relaxed it at that spin, aiming at forces under 0.05 eV/Å. Each method was then made self-consistent at that one structure and spin, from HSE06's orbitals. To show the one k-point's error, which is probably smaller in the hybrids, PBEsol was also run on a 2×2×2 Monkhorst–Pack mesh. The contact term includes VASP's perturbative term for the core's polarisation at N, which VASP finds with a GGA's potential in every method. It leaves out the frozen core's polarisation at Ga. No zero-field splitting is given, since this method can't give one for spins on heavier atoms or on separate anions. The calculation is scalar-relativistic, with no spin–orbit coupling, and so has no g shift and no orbital term. It has no vibrations either. Nuclear spins, moments and abundances are from EasySpin's table, after Stone (IAEA INDC(NDS)-0658 and 0650).", "lab_check": "For nuclei other than transition-metal guests' own, the method passed its check against 73 measured couplings of 45 centres: HSE06's median error in a coupling's size was 7%, with 65 within 30%. DD-PBE0's was 7%, r²SCAN's 10% and PBEsol's 19%. HSE06's median error in 16 measured quadrupole couplings' sizes was 8%, and 58 of 71 centres had the point group of their source's model. Signs weren't checked, and many of the measured values were read from abstracts or from others' tables. Another 8 measured centres have no finished calculation.", "known_error": "In tests in HSE06 on a few centres, the largest coupling of the atom with the most spin changed by up to 7% in a cell twice as large (5 centres, in SiC, AlN, Si₃N₄ and HfO₂), by up to 3% with a higher cutoff and finer grids (9 centres), and by under 1% when relaxed further (10). In the first two of those tests, weaker couplings changed by up to 11% and 6%. All of those were at the Γ point. For five more centres in smaller cells of InGaZnO₄, In₂O₃ and ZnO, three of them at a mean-value point, the higher cutoff and finer grids changed none by over 4%. In narrower gaps the spin reaches further, and the errors are larger: for Se⁺ in Si, in PBEsol, 512 sites on a mesh changed the nearest Si's coupling by about 20%, and a weaker one by over a factor of two. Each PAW file was tested on a few small radicals or free ions, against all-electron X2C in PySCF in the same functional, with the coupling's operator by our own code. Each isotope below has VASP's error in a for the worst test with s-like spin, and for the worst with pure p or d spin, whose a comes from polarisation alone, where there was such a test. Those errors are percentages of the all-electron HSE06 value, and a positive one lies on the side away from zero. With p or d spin, much of r²SCAN's and PBEsol's difference from HSE06 in a is this error in the core's treatment, so b and the atoms' spins compare the functionals more fairly. The field gradients weren't tested in that way. Quadrupole couplings of B, Zn, Ga, Ge and In may be somewhat off. Searching 61 defects again, with three times the random moves, found a lower state at 7 of their 183 stable charges (4%).", "definitions": "Couplings are for H = S·A·I, with the state's whole spin S, and include the sign of the isotope's magnetic moment. The isotropic part a is the contact term. The axial part b is half of the dipolar principal value of largest size, so an axial tensor has a + 2b along its axis and a − b across it. At g = 2, 28.0 MHz splits a line by 1 mT. Vzz is the electric field gradient's principal value of largest size, and η is |Vxx − Vyy|/|Vzz|. In the methods other than HSE06, b and Vzz are from the principal values whose axes lie nearest to HSE06's. An atom's spin is the net spin, in electrons, of all the space that is nearer to it than to any other atom, so a vacancy's is shared among its neighbours. The parts by angular momentum are those within its PAW sphere, which misses much of a diffuse orbital and can take in some of a neighbour's. Places are in Å from the defect's middle. They and the axes are in the Cartesian frame of the primitive cell below. A small v is a vacancy.", "notes": ["The search's lowest state has opposed spins, whose couplings one determinant can't give, so the state with those spins parallel is given by our choice.", "Another state, with Sz = 1/2, was relaxed too, and in HSE06 lies 0.03 eV below this one, which is too close to tell which is the ground state. That one has opposed spins, and so is a mixture of spin states, whose own energies usually lie further apart."], "structure_in_HSE06": {"in_words": "A 4-fold site of Ga is empty. A 4-fold site of N is empty. The two empty sites are 1.95 Å apart.", "atoms_as_element_x_y_z_spin": ["N 1.80 -1.96 -0.40 0.88", "N -1.80 -1.95 -0.40 0.88", "N 0.00 -0.92 2.52 0.87", "Ga -1.93 2.03 0.45 0.00", "Ga 1.93 2.03 0.45 0.00", "Ga 0.00 0.92 -2.76 0.00"]}, "spin_on_all_atoms_by_element": {"HSE06": {"Ga": -0.03, "N": 3.03}, "DD-PBE0": {"Ga": -0.02, "N": 3.02}, "r²SCAN": {"Ga": -0.04, "N": 3.04}, "PBEsol": {"Ga": 0.02, "N": 2.98}, "PBEsol on the mesh": {"Ga": 0.03, "N": 2.98}}, "isotopes": {"⁶⁹Ga": {"I": "3/2", "γ/2π_MHz/T": 10.248, "Q_barn": 0.171, "natural_abundance_percent": 60.108, "tests_on_radicals": {"with s-like spin": {"all_electron_a_in_HSE06_MHz": 1783, "VASP's_error_percent": {"HSE06": -1, "r²SCAN": -3, "PBEsol": 0}}, "with pure p spin": {"all_electron_a_in_HSE06_MHz": -310, "VASP's_error_percent": {"HSE06": 22, "r²SCAN": 31, "PBEsol": 5}}, "VASP's_error_in_b_in_HSE06_percent": -2}}, "¹⁴N": {"I": "1", "γ/2π_MHz/T": 3.078, "Q_barn": 0.02044, "natural_abundance_percent": 99.632, "tests_on_radicals": {"with s-like spin": {"all_electron_a_in_HSE06_MHz": 127, "VASP's_error_percent": {"HSE06": 2, "r²SCAN": 13, "PBEsol": 5}}, "with pure p spin": {"all_electron_a_in_HSE06_MHz": 26.2, "VASP's_error_percent": {"HSE06": 6, "r²SCAN": 67, "PBEsol": 22}}, "VASP's_error_in_b_in_HSE06_percent": 3}}}, "about_the_shells": "No symmetry was imposed on the runs. The approximate point group has those of the crystal's operations that keep the nearby atoms within 0.07 Å (0.2 Å in a flexible network, if its bonds match), and the main spins and their couplings within 15%, in HSE06 or on a mesh if one was run. Spins and tensors are averaged over it, since the supercell and its k-point often have less symmetry than the defect. Where they split like nuclei by more than that, the group found is too low. A shell is the nuclei of one element that lie about as far from the defect's middle and whose principal values match within about 5% of the largest, by symmetry or by chance. Its values are their mean, and its place, neighbours and axis are those of one of them. Only the defect's own atoms, those with the most spin and the most strongly coupled are given, and none that lies nearly as close to the defect's image in the next cell. The values are for one frozen structure, whose spin can be gathered on fewer atoms than ESR finds. A real centre that hops or tunnels between like distortions shows their average, and one on another of the host's sites may differ.", "approximate_point_group": "Cs", "shells": [{"nucleus": "⁶⁹Ga", "count": 1, "place_Å": "0.00 0.96 2.93", "from_the_nearest_atom_with_the_most_spin_Å": 1.93, "neighbours": "4 N at 1.93 to 1.94 Å", "spin_on_each_atom": {"HSE06": -0.004, "DD-PBE0": -0.004, "r²SCAN": -0.006, "PBEsol": 0.0, "PBEsol on the mesh": 0.0}, "spin_in_its_sphere_in_HSE06": {"s": -0.006, "p": -0.011, "d": 0.01}, "isotropic_a_MHz": {"HSE06": -38.4, "DD-PBE0": -37.1, "r²SCAN": -40.1, "PBEsol": -31.9, "PBEsol on the mesh": -32.9}, "axial_b_MHz": {"HSE06": -0.39, "DD-PBE0": -0.46, "r²SCAN": -0.33, "PBEsol": -0.61, "PBEsol on the mesh": -0.69}, "principal_values_in_HSE06_MHz": [-39.2, -38.2, -37.9], "axis_of_b_in_HSE06": "1.00 0.00 0.00", "quadrupole_coupling_eQVzz/h_MHz": {"HSE06": -6.19, "DD-PBE0": -6.12, "r²SCAN": -5.9, "PBEsol": -6.64, "PBEsol on the mesh": -6.43}, "η_in_HSE06": 0.05}, {"nucleus": "⁶⁹Ga", "count": 2, "place_Å": "-3.23 -0.90 0.35", "from_the_nearest_atom_with_the_most_spin_Å": 1.93, "neighbours": "4 N at 1.93 to 1.95 Å", "spin_on_each_atom": {"HSE06": -0.004, "DD-PBE0": -0.003, "r²SCAN": -0.006, "PBEsol": 0.0, "PBEsol on the mesh": 0.0}, "spin_in_its_sphere_in_HSE06": {"s": -0.006, "p": -0.011, "d": 0.01}, "isotropic_a_MHz": {"HSE06": -37.5, "DD-PBE0": -36.3, "r²SCAN": -39.3, "PBEsol": -31.5, "PBEsol on the mesh": -32.4}, "axial_b_MHz": {"HSE06": -0.45, "DD-PBE0": -0.52, "r²SCAN": -0.42, "PBEsol": -0.71, "PBEsol on the mesh": -0.77}, "principal_values_in_HSE06_MHz": [-38.3, -37.1, -36.9], "axis_of_b_in_HSE06": "-0.19 -0.50 0.84", "quadrupole_coupling_eQVzz/h_MHz": {"HSE06": -9.46, "DD-PBE0": -9.43, "r²SCAN": -9.16, "PBEsol": -9.62, "PBEsol on the mesh": -9.36}, "η_in_HSE06": 0.5}, {"nucleus": "¹⁴N", "count": 3, "role": "the one with the most spin in HSE06", "place_Å": "-1.80 -1.95 -0.40", "neighbours": "3 Ga at 1.93 to 1.94 Å", "spin_on_each_atom": {"HSE06": 0.879, "DD-PBE0": 0.861, "r²SCAN": 0.85, "PBEsol": 0.693, "PBEsol on the mesh": 0.734}, "spin_in_its_sphere_in_HSE06": {"s": 0.023, "p": 0.547}, "isotropic_a_MHz": {"HSE06": 11.1, "DD-PBE0": 10.2, "r²SCAN": 19.7, "PBEsol": 7.76, "PBEsol on the mesh": 7.94}, "core's_part_of_a_in_HSE06_MHz": -13.2, "axial_b_MHz": {"HSE06": 13.0, "DD-PBE0": 12.8, "r²SCAN": 12.7, "PBEsol": 10.1, "PBEsol on the mesh": 10.7}, "principal_values_in_HSE06_MHz": [37.1, -1.94, -1.85], "axis_of_b_in_HSE06": "0.82 0.47 0.32", "quadrupole_coupling_eQVzz/h_MHz": {"HSE06": 4.55, "DD-PBE0": 4.42, "r²SCAN": 4.27, "PBEsol": 2.84, "PBEsol on the mesh": 3.23}, "η_in_HSE06": 0.04}, {"nucleus": "⁶⁹Ga", "count": 2, "place_Å": "1.59 -3.73 0.34", "from_the_nearest_atom_with_the_most_spin_Å": 1.94, "neighbours": "4 N at 1.93 to 1.94 Å", "spin_on_each_atom": {"HSE06": -0.005, "DD-PBE0": -0.004, "r²SCAN": -0.006, "PBEsol": -0.001, "PBEsol on the mesh": -0.001}, "spin_in_its_sphere_in_HSE06": {"s": -0.006, "p": -0.011, "d": 0.009}, "isotropic_a_MHz": {"HSE06": -35.2, "DD-PBE0": -34.2, "r²SCAN": -37.0, "PBEsol": -30.9, "PBEsol on the mesh": -31.5}, "axial_b_MHz": {"HSE06": -0.35, "DD-PBE0": -0.42, "r²SCAN": -0.34, "PBEsol": -0.76, "PBEsol on the mesh": -0.74}, "principal_values_in_HSE06_MHz": [-35.9, -35.1, -34.6], "axis_of_b_in_HSE06": "0.45 0.14 0.88", "quadrupole_coupling_eQVzz/h_MHz": {"HSE06": 11.7, "DD-PBE0": 11.5, "r²SCAN": 11.0, "PBEsol": 9.99, "PBEsol on the mesh": 10.4}, "η_in_HSE06": 0.33}, {"nucleus": "⁶⁹Ga", "count": 2, "place_Å": "-1.61 -1.85 -2.33", "from_the_nearest_atom_with_the_most_spin_Å": 1.94, "neighbours": "4 N at 1.93 to 1.94 Å", "spin_on_each_atom": {"HSE06": -0.001, "DD-PBE0": -0.001, "r²SCAN": -0.003, "PBEsol": 0.002, "PBEsol on the mesh": 0.002}, "spin_in_its_sphere_in_HSE06": {"s": -0.006, "p": -0.009, "d": 0.01}, "isotropic_a_MHz": {"HSE06": -33.1, "DD-PBE0": -32.1, "r²SCAN": -35.4, "PBEsol": -28.8, "PBEsol on the mesh": -29.6}, "axial_b_MHz": {"HSE06": 1.24, "DD-PBE0": 1.25, "r²SCAN": 1.21, "PBEsol": 1.19, "PBEsol on the mesh": 1.24}, "principal_values_in_HSE06_MHz": [-34.9, -33.9, -30.7], "axis_of_b_in_HSE06": "0.68 0.36 -0.64", "quadrupole_coupling_eQVzz/h_MHz": {"HSE06": -9.24, "DD-PBE0": -8.93, "r²SCAN": -8.37, "PBEsol": -5.85, "PBEsol on the mesh": -6.62}, "η_in_HSE06": 0.93}, {"nucleus": "⁶⁹Ga", "count": 2, "place_Å": "1.64 -1.87 2.93", "from_the_nearest_atom_with_the_most_spin_Å": 1.94, "neighbours": "4 N at 1.93 to 1.95 Å", "spin_on_each_atom": {"HSE06": -0.005, "DD-PBE0": -0.004, "r²SCAN": -0.006, "PBEsol": -0.001, "PBEsol on the mesh": -0.001}, "spin_in_its_sphere_in_HSE06": {"s": -0.006, "p": -0.011, "d": 0.009}, "isotropic_a_MHz": {"HSE06": -33.4, "DD-PBE0": -32.2, "r²SCAN": -34.8, "PBEsol": -28.4, "PBEsol on the mesh": -29.1}, "axial_b_MHz": {"HSE06": -0.33, "DD-PBE0": -0.4, "r²SCAN": -0.29, "PBEsol": -0.59, "PBEsol on the mesh": -0.66}, "principal_values_in_HSE06_MHz": [-34.0, -33.3, -32.7], "quadrupole_coupling_eQVzz/h_MHz": {"HSE06": 12.8, "DD-PBE0": 12.7, "r²SCAN": 12.2, "PBEsol": 10.7, "PBEsol on the mesh": 11.3}, "η_in_HSE06": 0.23}, {"nucleus": "⁶⁹Ga", "count": 2, "place_Å": "-4.78 -3.68 0.32", "from_the_nearest_atom_with_the_most_spin_Å": 3.51, "neighbours": "4 N at 1.94 to 1.95 Å", "spin_on_each_atom": {"HSE06": -0.002, "DD-PBE0": -0.002, "r²SCAN": -0.002, "PBEsol": -0.001, "PBEsol on the mesh": -0.001}, "spin_in_its_sphere_in_HSE06": {"s": -0.001, "p": -0.001}, "isotropic_a_MHz": {"HSE06": -3.05, "DD-PBE0": -3.22, "r²SCAN": -4.08, "PBEsol": -5.5, "PBEsol on the mesh": -5.02}, "axial_b_MHz": {"HSE06": 0.2, "DD-PBE0": 0.2, "r²SCAN": 0.22, "PBEsol": 0.19, "PBEsol on the mesh": 0.22}, "principal_values_in_HSE06_MHz": [-3.32, -3.17, -2.65], "axis_of_b_in_HSE06": "0.87 0.47 -0.17", "quadrupole_coupling_eQVzz/h_MHz": {"HSE06": 2.26, "DD-PBE0": 2.21, "r²SCAN": 2.15, "PBEsol": 1.76, "PBEsol on the mesh": 1.91}, "η_in_HSE06": 0.9}, {"nucleus": "¹⁴N", "count": 2, "place_Å": "-4.79 -1.83 -0.32", "from_the_nearest_atom_with_the_most_spin_Å": 2.99, "neighbours": "4 Ga at 1.93 to 1.96 Å", "spin_on_each_atom": {"HSE06": 0.042, "DD-PBE0": 0.046, "r²SCAN": 0.049, "PBEsol": 0.052, "PBEsol on the mesh": 0.058}, "spin_in_its_sphere_in_HSE06": {"s": 0.002, "p": 0.031}, "isotropic_a_MHz": {"HSE06": 1.56, "DD-PBE0": 1.45, "r²SCAN": 1.85, "PBEsol": 1.1, "PBEsol on the mesh": 1.1}, "core's_part_of_a_in_HSE06_MHz": -0.77, "axial_b_MHz": {"HSE06": 0.81, "DD-PBE0": 0.87, "r²SCAN": 0.94, "PBEsol": 0.86, "PBEsol on the mesh": 1.0}, "principal_values_in_HSE06_MHz": [3.19, 0.75, 0.73], "axis_of_b_in_HSE06": "0.99 0.10 0.06", "quadrupole_coupling_eQVzz/h_MHz": {"HSE06": 0.21, "DD-PBE0": 0.24, "r²SCAN": 0.26, "PBEsol": 0.26, "PBEsol on the mesh": 0.28}, "η_in_HSE06": 0.5}], "agreement_between_methods": {"about": "Each is against HSE06. The overlap is 1 − Σ|s − s′|/Σ(|s| + |s′|) over all atoms, and is 1 where their spins are the same. The counts and the mean are over the shells above that have a principal value of 5 MHz or more in HSE06, and the mean is of the changes' sizes, in the principal value whose axis lies nearest to that of HSE06's largest.", "DD-PBE0": {"overlap_of_the_atoms'_spins": 0.98, "shells_with_the_same_sign_of_a": "6 of 6", "same_strongest_shell": true, "mean_change_in_the_largest_principal_value_percent": 3}, "r²SCAN": {"overlap_of_the_atoms'_spins": 0.97, "shells_with_the_same_sign_of_a": "6 of 6", "same_strongest_shell": false, "mean_change_in_the_largest_principal_value_percent": 8}, "PBEsol": {"overlap_of_the_atoms'_spins": 0.82, "shells_with_the_same_sign_of_a": "6 of 6", "same_strongest_shell": true, "mean_change_in_the_largest_principal_value_percent": 15}}, "host_crystal": {"space_group": "P6_3mc", "primitive_cell_Å": ["3.1839 0.0000 0.0000", "-1.5920 2.7574 0.0000", "0.0000 0.0000 5.1846"], "supercell_matrix": [[3, -1, 1], [-2, -3, 2], [1, -2, -2]], "nearest_image_Å": 12.6}, "run_times": ["a rough start in PBEsol or PBEsol+U, an HSE06 relaxation, and the couplings in HSE06 and then in the three other methods, and in PBEsol on a mesh, in VASP (154 atoms): 7,292 s on 32 vCPUs (AMD EPYC).", "a rough start in PBEsol or PBEsol+U and an HSE06 relaxation of the other state, in VASP (154 atoms): 2,006 s on 32 vCPUs (AMD EPYC)."]}